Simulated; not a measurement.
{"formula": "Sc6Ge2BiSe3", "space_group": "C2/m", "property": "Bader charges", "method": {"name": "r²SCAN, with Bader's analysis of the density", "program": "our DFT code", "known_error": "In our tests on over 100 crystals, our DFT code's and VASP's mean charges of an element differed by 0.01 e in the median, and by about 0.3 e at most, in perchlorates, where our DFT code's match a calculation with all the electrons."}, "notes": ["A Bader charge is not an oxidation state: in a salt it's usually smaller, and in an alloy it also counts how the atoms share the space.", "Our own script averages the atoms' charges, and gives any maximum of the density on a bond between two like atoms of a non-metal or metalloid to those atoms.", "Electrons between the atoms, as in an electride, count as an atom's unless the density has a maximum there.", "The values leave out spin–orbit coupling."], "values": {"mean_charges_e": {"Sc": 1.61, "Ge": -1.93, "Bi": -1.49, "Se": -1.45}, "mean_basin_volumes_Å3": {"Sc": 11.7, "Ge": 31.5, "Bi": 36.4, "Se": 31.0}}, "structure": {"cell": {"a": 17.244, "b": 3.94, "c": 7.95, "beta": 103.36}, "sites": [["Sc", "4i", 0.1716, 0, 0.5764], ["Sc", "4i", 0.1734, 0, 0.1038], ["Sc", "4i", 0.493, 0, 0.7326], ["Ge", "4i", 0.3325, 0, 0.664], ["Bi", "2a", 0, 0, 0], ["Se", "2c", 0, 0, 0.5], ["Se", "4i", 0.3356, 0, 0.1663]], "relaxed_in": "r²SCAN", "starting_structure": "a calculated one from the Alexandria database"}, "ground_state": {"method": "r²SCAN", "program": "our DFT code", "energy_above_hull_meV_per_atom": 35, "magnetic_order": "none"}, "run_times": {"this_property": ["Our DFT code, r²SCAN single point with Bader charges (12 atoms, 405 k-points): 24 s on 16 vCPUs (AMD EPYC)."]}}